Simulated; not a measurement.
{"formula": "Am2OI3", "space_group": "C2/m", "property": "relaxed structure and formation energy", "method": {"name": "r²SCAN+rVV10", "program": "dft", "known_error": "On compounds of Pa to Cm in our tests, with or without rVV10, it missed over 50 measured formation enthalpies by 0.07 to 0.08 eV per atom and 147 volumes by 2.2% on average."}, "notes": ["DFT took every step of the relaxation. No distortion of lower symmetry was looked for, except any that an order of spins or orbitals brings, so the crystal may be unstable against one.", "The values with spin–orbit coupling rest on a further run, with no atom moved and the spins started along c. All the others leave it out. With Pa to Cm we haven't tested the coupling's effect on the formation energy against measurement, and it can differ much between functionals and between programs.", "The hull is built from a list of measured and predicted phases of these elements, in the same method. Most of those were relaxed by a learned potential and then loosely by DFT, which in a few left the potential's cell as it was.", "In our tests the cohesive energies of Th to Cm missed by up to 1 eV per atom.", "The density takes Am's mass number as 243.", "The states at the Fermi level are averaged over about 0.1 eV.", "A label such as Am1 counts that element's sites, in the structure's order.", "Our list of phases has no other structure of this formula, so none was compared.", "Nearly all the compounds of Am from which the hull is built are copies of like elements' compounds, so a missing competing phase is likelier than usual.", "A partly filled 5f shell has several states in r²SCAN, and a calculation can end in one that is up to 0.1 eV per atom above the lowest, with another gap and another ranking of the magnetic orders. In our tests, r²SCAN's volumes for metals with moments on americium ran from 4 to 15% too large. In our tests against measurement, r²SCAN bound trivalent americium too weakly, by about 0.8 eV for each Am atom, and tetravalent by 0.4. So it can make americium divalent where it really isn't.", "The moments on americium are the spins alone, without the orbital moment. In trivalent americium, the usual kind, the orbital moment cancels the spin, so americium may really have no moment.", "Americium has no stable isotope, so this crystal is radioactive.", "DFT can miss strong correlation in the 5f bands of americium, so the real states at the Fermi level may be quite different.", "Without a U, r²SCAN+rVV10 can turn an insulating oxide or halide with moments into a metal.", "r²SCAN+rVV10 can give a metal moments that are too large, or that the real one lacks, and can choose the wrong order."], "caution": "Some of these results are doubtful; see the notes after them.", "values": {"formation_energy_eV_per_atom": -2.02, "energy_above_hull_meV_per_atom": 86, "cohesive_energy_eV_per_atom": 4.1, "band_gap_eV": 0.0, "states_at_fermi_level_per_eV_per_atom": 0.71, "unenhanced_sommerfeld_coefficient_mJ_per_K2_per_mol_of_atoms": 1.68, "density_g_per_cm3": 7.61, "volume_Å3_per_atom": 32.12, "magnetic_order": "ferromagnetic", "kind_of_order_is_decided_in_this_method": false, "net_moment_μB_per_formula_unit": 13.0, "formation_energy_with_spin_orbit_eV_per_atom": -2.014, "band_gap_with_spin_orbit_eV": 0.0, "states_at_fermi_level_with_spin_orbit_per_eV_per_atom": 0.77, "dimensions_of_bonding": 2, "is_polar": false, "nearest_neighbours_Å": {"Am–O": 2.31, "Am–I": 3.17}, "neighbours": {"Am1": "2 O at 2.31 and 2.34 Å (82° apart) and 4 I at 3.18 Å [AmO₂I₄ trigonal prism]", "Am2": "2 O at 2.50 Å (112° apart) and 5 I at 3.17 to 3.38 Å", "O": "4 Am (1 at 2.31, 1 at 2.34 and 2 at 2.50 Å)", "I1": "3 Am (2 at 3.22 and 1 at 3.38 Å)", "I2": "3 Am (1 at 3.17 and 2 at 3.18 Å)", "I3": "3 Am (2 at 3.18 and 1 at 3.20 Å)"}, "shortest_distances_of_other_pairs_Å": {"Am–Am": 3.52}, "lowest_mixture_of_other_formulas": [{"formula": "AmI2", "space_group": "Pnma", "share_of_atoms": 0.5, "formation_energy_eV_per_atom": -1.626, "structure_is_by_analogy": true}, {"formula": "AmOI", "space_group": "P4/nmm", "share_of_atoms": 0.5, "formation_energy_eV_per_atom": -2.587}], "energy_above_that_mixture_meV_per_atom": 86}, "structure": {"cell": {"a": 18.337, "b": 4.15, "c": 11.73, "beta": 120.27}, "sites": [["Am", "4i", 0.0775, 0, 0.4534], ["Am", "4i", 0.3719, 0, 0.2204], ["O", "4i", 0.0679, 0, 0.6453], ["I", "4i", 0.1611, 0, 0.0113], ["I", "4i", 0.275, 0, 0.3806], ["I", "4i", 0.4506, 0, 0.7707]], "relaxed_in": "r²SCAN+rVV10", "before_relaxation": {"source": "a guess, made by putting other elements into a known structure and scaling its cell", "space_group": "C2/m", "cell": {"a": 19.689, "b": 4.364, "c": 12.47, "beta": 123.25}, "sites": [["Am", "4i", 0.0783, 0, 0.4544], ["Am", "4i", 0.3665, 0, 0.2172], ["O", "4i", 0.0729, 0, 0.6505], ["I", "4i", 0.166, 0, 0.0058], ["I", "4i", 0.279, 0, 0.3787], ["I", "4i", 0.4604, 0, 0.7627]]}}, "notes_on_the_results": {"notes": ["Through its 2 O and 4 I, Am1 shares edges with 7 Am. Through its 2 O and 5 I, Am2 shares edges with 8 Am.", "The strongest bonds, judged by their lengths, form layers, and the shortest contact between those is I–I at 3.95 Å.", "The formation energy is relative to double hcp Am (antiferromagnetic in r²SCAN+rVV10, unlike the real metal), O₂ molecules and solid I₂.", "The AmI₂ in the mixture lies 5 meV per atom below a measured form, which is in space group P2_1/c (COD 4031505).", "The magnetic order is undecided, since the lowest states are too close to rank with confidence."]}, "run_times": {"relaxation_and_ground_state": ["r²SCAN+rVV10 single point (12 atoms, 24 k-points, spin-polarised): 3.2 min on 4 vCPUs (Intel Xeon).", "r²SCAN+rVV10 single point, 31 runs (spin-polarised, light settings): from 21 s (12 atoms, 60 k-points) to 9.3 min (24 atoms, 40 k-points) on 16 vCPUs (Intel Xeon), summing to 51 min.", "r²SCAN+rVV10 relaxation, 5 runs (spin-polarised): from 2.3 min (12 atoms, 108 k-points, 2 steps) to 16 min (12 atoms, 96 k-points, 11 steps) on 16 vCPUs (Intel Xeon), summing to 42 min.", "r²SCAN+rVV10 single point with band energies, 2 runs (12 atoms, 288 k-points, spin-polarised): 2.7 min (bands at 20 k-points) and 3.8 min (bands at 193 k-points) on 16 vCPUs (Intel Xeon).", "r²SCAN+rVV10 single point with density of states (12 atoms, 81 k-points, 648-point k-mesh for the density of states, spin-polarised): 1.8 min on 16 vCPUs (Intel Xeon).", "r²SCAN+rVV10+SOC single point with density of states (12 atoms, 81 k-points, 648-point k-mesh for the density of states): 18 min on 16 vCPUs (Intel Xeon).", "Together these used 32 vCPU-hours."]}}